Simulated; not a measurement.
{"formula": "IrSbAs", "space_group": "P2_1/c", "property": "self-trapping of a carrier as a small polaron", "of": {"carrier": "hole"}, "method": {"name": "r²SCAN supercell at one k-point, searched from several distortions in PBEsol, with the carrier's self-interaction avoided by taking its energy from an orbital of the distorted, neutral cell and its forces from a run with a twentieth of it", "program": "VASP 6.6.1, with our DFT code for the permittivities", "known_error": "In 34 cases in oxides and halides, of which only three were free holes, it agreed with measurement on whether a carrier traps itself."}, "notes": ["A starting distortion around a single atom was calculated for Ir, As and Sb. Much of the valence-band top lies on Ir.", "The values leave out spin–orbit coupling."], "caution": "The crystal's structure or ground state is in some doubt; see the notes after the results.", "structure": {"cell": {"a": 6.383, "b": 6.344, "c": 6.442, "beta": 113.64}, "sites": [["Ir", "4e", 0.2153, 0.008, 0.204], ["Sb", "4e", 0.3459, 0.6276, 0.1301], ["As", "4e", 0.1524, 0.136, 0.8226]], "relaxed_in": "r²SCAN", "starting_structure": "a calculated one from the Alexandria database"}, "values": {"trapping_energy_eV": 0.0}, "ground_state": {"method": "r²SCAN", "program": "our DFT code", "energy_above_hull_meV_per_atom": 0, "magnetic_order": "none"}, "notes_on_the_results": {"notes": ["The supercell has 48 atoms, and its images lie 9.5 Å apart. In that cell, at one mean-value k-point, away from Γ, VASP relaxed five starting distortions with PBEsol, in which none bound the hole, and then the likeliest of them with r²SCAN. In r²SCAN, at that k-point, the undistorted cell's highest filled orbital is 40% on As, 31% on Ir and 29% on Sb, counting only what lies within spheres about the atoms.", "No self-trapped hole was found. From the likeliest starting structure it spread too far to count as localised in both functionals, even when the forces that it exerts on the atoms were artificially increased. So the trapping energy is given as 0. A large polaron, wider than the cell, isn't ruled out.", "The remaining notes are on the crystal's structure and ground state.", "Without spin–orbit coupling, a narrow gap in r²SCAN of a compound of Sb, Te, Hg or Tl can be too wide as well as too narrow."]}, "run_times": {"this_property": ["Our DFT code, r²SCAN single point (12 atoms, 40 k-points): 13 s on 4 vCPUs (AMD EPYC).", "Our DFT code, r²SCAN DFPT Γ-point phonons, permittivity and Born charges with their ground state (12 atoms, 96 k-points, 490-point k-mesh for the density and further k-points of its own for the field's response): 3.8 min on 16 vCPUs (AMD EPYC)."]}}